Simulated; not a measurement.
{"formula": "Sr2TiO4", "space_group": "I4/mmm", "property": "the electronic and static permittivities, Born charges and optical vibrations at Γ", "method": {"name": "the dielectric response, starting from the crystal as relaxed in RPBE", "program": "our DFT code", "run_in": "RPBE", "as_run": ["Our DFT code calculated the response to a field and the vibrations at Γ by perturbation theory in RPBE, for the relaxed crystal."], "by_quantity": ["birefringence: RPBE, of the electrons alone, at long wavelengths; in size", "refractive index: RPBE, of the electrons alone, at long wavelengths"], "in_general": "Perturbation theory gives the electronic permittivity and, except in most magnets, the Born charges. Where it can't take the ground state's functional, another stands in. Harmonic vibrations give the ions' part. Against measurements, r²SCAN's electronic permittivity was typically 5% off (HSE06's 2%), at worst 31% high or 66% low, and the top frequency 3%. Across 120 crystals, r²SCAN's static permittivity was typically 4% off below 20, and 21% above. Our DFT code gives the electrons' response and force constants. A repeat uses VASP. Our own scripts take slopes where runs give only forces or Berry phases, impose symmetry and sum rules, find the modes, and apply Gonze and Lee's formulas."}, "notes": ["Our DFT code calculated the response to a field and the vibrations at Γ by perturbation theory in RPBE, for the relaxed crystal."], "caution": "Some of these results are doubtful; see the notes after them.", "values": {"electronic_permittivity": 4.93, "static_permittivity": null, "refractive_index": 2.22, "birefringence": 0.073, "lowest_optical_vibration_at_Γ_in_cm⁻¹": -44, "highest_vibration_at_Γ_without_the_longitudinal_shift_in_cm⁻¹": 521, "highest_vibration_at_Γ_with_the_longitudinal_shift_in_cm⁻¹": 657}, "structure": {"cell": {"a": 3.961, "c": 12.774}, "sites": [["Sr", "4e", 0, 0, 0.3549], ["Ti", "2a", 0, 0, 0], ["O", "4c", 0, 0.5, 0], ["O", "4e", 0, 0, 0.1576]], "relaxed_in": "RPBE", "starting_structure": "a measured one from the Crystallography Open Database"}, "notes_on_the_results": {"notes": ["Electronic permittivity ε∞, with the ions held: 5.04 in the plane of a and b and 4.72 along c, with a mean of 4.93. Well below the gap and above the vibrations, the mean gives a refractive index of 2.220, and the birefringence is 0.073, with the lower index for a field along c.", "Born charges in e, as means over directions: Sr +2.50, Ti +6.36 (principal values +5.12, +6.98 and +6.98), O1 −3.03 (principal values −5.59, −2.02 and −1.48), O2 −2.65 (principal values −3.80, −2.08 and −2.08).", "The static permittivity is too unsure to count as a result. A polar vibration, at 44i cm⁻¹, is too near zero to tell whether the crystal would distort, since for such a vibration a real frequency under 49 cm⁻¹ can't be told from an imaginary one. From the electrons and the real vibrations alone, the static permittivity would be 7.17 in the plane of a and b and 24.3 along c, with a mean of 12.9.", "Optical vibrations at Γ, without the longitudinal shift, in cm⁻¹: 44i* (×2), 99 (×2), 145* (×2), 184, 186*, 217* (×2), 262 (×2), 294, 301*, 462*, 493* (×2), 521. Those marked * are infrared-active. The lowest one's kinetic energy is 68% O and 28% Ti, and the highest one's 99% O. With the field that a long polar wave brings, the highest frequency in any direction is 657 cm⁻¹, and that vibration's kinetic energy is 82% O and 16% Ti.", "By site, the lowest vibration's kinetic energy is 37% O2, 30% O1 and 28% Ti."], "on_the_method": {"caveats": ["The static permittivity is too unsure to count as a result. A polar vibration, at 44i cm⁻¹, is too near zero to tell whether the crystal would distort, since for such a vibration a real frequency under 49 cm⁻¹ can't be told from an imaginary one."]}}, "run_times": {"this_calculation": ["Our DFT code, RPBE DFPT Γ-point phonons, permittivity and Born charges with their ground state (7 atoms, 147 k-points, 256-point k-mesh for the field's response in a reduced basis): 4.0 min on 4 vCPUs (Intel Xeon)."]}}